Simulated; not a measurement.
{"formula": "Cs3H2I", "space_group": "P-3m1", "property": "orbital make-up of the electronic states", "method": {"name": "r²SCAN+rVV10, with Löwdin's projections of the states", "program": "our DFT code", "known_error": "In our tests on 61 crystals, our DFT code and VASP agreed within 0.05 eV on a centre and 1 point on a share nine times in ten, but another choice of orbitals often changes a share by 10 to 60% of itself, and typically moves a centre by 0.1 eV, or by 0.3 for an early metal's d and 0.7 for a metal's p."}, "notes": ["Our DFT code projects the states on free atoms' orbitals, made orthogonal by Löwdin's method, and our own script averages over energy, so counts and shares are approximate.", "A shell's centre is the mean energy of the middle 80% of its filled states, over all its element's atoms, and its marks are the means around their 10% and 90% points. Its count includes its share of the bonds, so a formally empty shell has one too.", "Energies are from the valence-band top, and states are counted down to −12 eV, or −17 for Cs 5p and I 5p. A shell may have gaps between its marks, so its centre is a mean and needn't be a level. Weight in a distant band can pull a mark far out, and the centre too.", "The shares of the highest filled and the lowest empty state are means over any states that are degenerate with them. Those within 0.3 eV can differ, since a flatter band nearby can outweigh that state.", "The empty d shell of Cs isn't projected on, so the other atoms' shares take in part of that weight.", "These states are calculated without spin–orbit coupling, which would split Cs 5p and I 5p.", "The remaining notes are on the crystal's structure and ground state.", "The gap in r²SCAN+rVV10 is typically 20 to 30% too narrow, by our tests."], "caution": "Some of these results are doubtful; see the notes after them.", "values": {"filled_shells": {"Cs 5p": {"electrons_per_atom": 6.0, "centre_eV": -8.19, "lower_mark_eV": -8.6, "upper_mark_eV": -8.0}, "H 1s": {"electrons_per_atom": 1.6, "centre_eV": -0.33, "lower_mark_eV": -0.7, "upper_mark_eV": -0.1}, "I 5p": {"electrons_per_atom": 5.7, "centre_eV": -1.55, "lower_mark_eV": -1.9, "upper_mark_eV": -1.1}}, "shares_within_0.3_eV_of_the_valence_band_top_percent": {"H 1s": 82, "I 5p": 2, "the rest": 16}, "shares_within_0.3_eV_of_the_conduction_band_bottom_percent": {"I 5p": 1, "the rest": 99}, "shares_of_the_highest_filled_state_percent": {"H 1s": 73, "I 5p": 9, "the rest": 18}, "shares_of_the_lowest_empty_state_percent": {"the rest": 100}}, "structure": {"cell": {"a": 4.784, "c": 11.718}, "sites": [["Cs", "1a", 0, 0, 0], ["Cs", "2d", "1/3", "2/3", 0.2834], ["H", "2d", "1/3", "2/3", 0.8584], ["I", "1b", 0, 0, 0.5]], "relaxed_in": "r²SCAN+rVV10", "starting_structure": "a calculated one from the Open Quantum Materials Database"}, "ground_state": {"method": "r²SCAN+rVV10", "program": "our DFT code", "energy_above_hull_meV_per_atom": 46, "magnetic_order": "none"}, "notes_on_the_results": {"notes": ["The highest energy at which Cs 5p holds most of the states is −7.85 eV, and the next band begins 5.85 eV above that.", "The rest of the states lies in shells that aren't named, such as most elements' outer s, or in no orbital, as between the atoms. At the conduction-band bottom it is so large that the named shells are a poor description. Most metals' empty p shells aren't projected on, so their neighbours' counts and shares take in part of that weight."]}, "run_times": {"this_property": ["Our DFT code, r²SCAN+rVV10 single point with density of states (6 atoms, 108 k-points, 980-point k-mesh for the density of states): 9 s on 16 vCPUs (Intel Xeon)."]}}